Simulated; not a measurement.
{"material": "VIr on CdTe(001)", "family": "metallic compounds on III–V and II–VI semiconductors", "design": {"semiconductor": "CdTe", "face": "(001)", "contact": "VIr"}, "name": "VIr on CdTe(001)", "semiconductor": "CdTe", "semiconductor_face": "(001)", "contact": "VIr", "contact_structure": "relaxed from COD 2310206", "contact_space_group": "Cmmm", "spin": "none, so any magnetic order is left out", "terminating_element": null, "segregated_element": null, "method": "Periodic cells of alternating semiconductor and contact, each with two interfaces and its own orientation of the contact, which takes the strain. The learned potential PET-MAD chose each cell's endings and arrangement. Our DFT code then relaxed all but the semiconductor's middle in r²SCAN (PAW, 480 eV). A barrier joins r²SCAN's Fermi level to the bulk's HSE06 band edges through the electrostatic potential in that middle, with spin–orbit coupling in the valence edge. It and the interface energy are means of the cell's two interfaces. The interface energy is against the bulk semiconductor and the strained contact, whose strain energy is the learned potential's, at the chemical potentials given, and against the pure element for any added atoms. A relaxation has settled once its forces are under 0.12 eV/Å and the next step promises under 0.03 eV, or once they are under 0.35 eV/Å and two steps have gained under 0.03 eV.", "check_against_measurements": {"summary": "This method failed its comparison with measurements on such contacts. Against 47 published barriers of cleanly laid contacts on III–V crystals, nearly all pure metals and two on an antimony-covered face, it was 0.30 eV off (root mean square), and 0.19 eV too low on average. The difference between two contacts on one crystal was 0.22 eV off, which is worse than the 0.17 eV of predicting none, though the difference between two semiconductors under one metal did beat that. These compounds, the ordered alloys and interface energies are unchecked. So these values are this method's, and aren't known to be a real contact's.", "properties": {}}, "notes": ["every interface is clean and at 0 K; the search lets the outer 3 to 4 Å of each crystal mix, which for a reactive metal can take up most or all of the contact, as that may be only 11 Å thick", "the search is short and can miss the lowest arrangement, and the barriers have no image lowering or band bending", "the k-mesh is shifted to leave out the zone's centre, so states at a band's very edge aren't sampled; a negative barrier means that the Fermi level lies in the band, and its size is rough", "VASP supplied the band edges' small steps from the k-mesh to the true extrema, and the spin–orbit shift", "the comparison with measurements above has no II–VI crystal; in a separate one, electron barriers on ZnS, ZnTe and CdTe were nearly 0.4 eV too low"], "caution": "Some of these results are doubtful; see the notes after them.", "electron_barrier_eV": 0.47, "hole_barrier_eV": 0.77, "hse06_band_gap_eV": 1.24, "interface_energy_J_per_m2": 1.55, "values_are": "means over the cells", "cells_without_a_result": 0, "barrier_standard_error_eV": 0.1, "barrier_standard_error_is": "from the difference between a cell's two interfaces", "chemical_potentials_against_the_elements_eV": {"Cd": -0.57, "Te": -0.57, "V": -0.61, "Ir": -0.61}, "cells": [{"contact_face": "(010)", "contact_strains_percent": [4.4, 2.2], "area_angstrom2": 86.1, "formula": "Cd28Ir47Te32V40", "electron_barrier_eV": 0.56, "hole_barrier_eV": 0.69, "interface_energy_J_per_m2": 1.55, "k_mesh": [4, 2, 1], "largest_force_eV_per_angstrom": 0.056, "relaxation_settled": true, "thickest_mixed_layer_angstrom": 0.0, "contact_atoms": 87, "contact_atoms_over_3.6_angstrom_from_the_semiconductors": 51, "structure_from_the_learned_potential": {"lattice_angstrom": [[4.639, 4.639, 0.0], [-9.278, 9.278, 0.0], [-0.345, 3.929, 38.278]], "species": ["Ir", "Ir", "Ir", "Ir", "Ir", "V", "V", "V", "V", "V", "V", "V", "V", "V", "V", "Ir", "Ir", "Ir", "Ir", "Ir", "Ir", "Ir", "Ir", "Ir", "Te", "Te", "Te", "Te", "Cd", "Cd", "Cd", "Cd", "Te", "Te", "Te", "Te", "Cd", "Cd", "Cd", "Cd", "Te", "Te", "Te", "Te", "Cd", "Cd", "Cd", "Cd", "Te", "Te", "Te", "Te", "Cd", "Cd", "Cd", "Cd", "Te", "Te", "Te", "Te", "Cd", "Cd", "Cd", "Cd", "Te", "Te", "Te", "Te", "Cd", "Cd", "Cd", "Cd", "Te", "Te", "Te", "Te", "Cd", "Cd", "Cd", "Cd", "Te", "Te", "Te", "Te", "Ir", "Ir", "Ir", "Ir", "Ir", "Ir", "Ir", "Ir", "V", "V", "V", "V", "V", "V", "V", "V", "V", "V", "Ir", "Ir", "Ir", "Ir", "Ir", "Ir", "Ir", "Ir", "Ir", "Ir", "V", "V", "V", "V", "V", "V", "V", "V", "V", "V", "Ir", "Ir", "Ir", "Ir", "Ir", "Ir", "Ir", "Ir", "Ir", "Ir", "V", "V", "V", "V", "V", "V", "V", "V", "V", "V", "Ir", "Ir", "Ir", "Ir", "Ir"], "cartesian_positions_angstrom": [[0.772, 6.748, -15.818], [-1.984, 7.67, -15.812], [-7.566, 9.554, -15.794], [-1.033, 1.195, -15.786], [-4.785, 8.634, -15.773], [-2.832, 9.778, -14.365], [-4.816, 13.01, -14.341], [1.629, 4.732, -14.357], [-6.723, 7.42, -14.35], [-1.926, 3.292, -14.344], [-3.936, 6.536, -14.33], [-0.064, 8.844, -14.315], [-1.165, 5.593, -14.313], [0.871, 2.373, -14.303], [-5.629, 10.693, -14.283], [-7.577, 9.505, -13.022], [-2.013, 7.693, -13.022], [0.804, 6.771, -13.019], [-1.057, 1.212, -12.977], [-4.79, 8.595, -12.964], [-0.206, 3.99, -12.631], [-3.761, 11.301, -12.594], [-2.936, 4.904, -12.572], [-5.714, 5.828, -12.563], [2.691, 3.242, -12.192], [-2.175, 2.764, -11.081], [-2.957, 9.136, -11.048], [-6.585, 8.074, -11.039], [-0.927, 6.16, -10.86], [0.483, 1.052, -10.637], [-4.322, 5.162, -10.18], [-4.729, 9.312, -8.563], [-0.057, 7.25, -8.416], [0.097, 2.496, -8.303], [-4.722, 11.968, -8.251], [-4.639, 6.724, -7.83], [-2.555, 11.594, -6.481], [2.261, 2.33, -6.55], [-2.275, 2.262, -6.721], [-2.092, 6.948, -6.508], [-6.959, 9.278, -4.92], [2.32, 4.639, -4.92], [-2.32, 4.639, -4.92], [-2.32, 9.278, -4.92], [0.0, 9.278, -3.28], [-4.639, 9.278, -3.28], [4.639, 4.639, -3.28], [0.0, 4.639, -3.28], [-4.639, 6.959, -1.64], [-4.639, 11.598, -1.64], [0.0, 2.32, -1.64], [0.0, 6.959, -1.64], [-2.32, 2.32, 0.0], [-2.32, 6.959, 0.0], [-2.32, 11.598, 0.0], [2.32, 2.32, 0.0], [-2.32, 4.639, 1.64], [-2.32, 9.278, 1.64], [-6.959, 9.278, 1.64], [2.32, 4.639, 1.64], [4.639, 4.639, 3.28], [0.0, 4.639, 3.28], [0.0, 9.278, 3.28], [-4.639, 9.278, 3.28], [0.0, 2.32, 4.92], [0.0, 6.959, 4.92], [-4.639, 6.959, 4.92], [-4.639, 11.598, 4.92], [-2.316, 11.585, 6.5], [2.331, 2.266, 6.62], [2.321, 6.965, 6.485], [-2.328, 7.01, 6.621], [2.328, 4.708, 8.18], [-6.945, 9.158, 8.241], [-2.355, 4.577, 8.188], [-2.371, 9.385, 8.246], [-0.004, 4.662, 9.889], [-0.047, 0.084, 10.005], [0.027, 9.196, 10.011], [-4.691, 9.243, 10.201], [2.26, 2.154, 10.804], [-2.293, 7.139, 10.809], [-2.412, 11.552, 11.933], [2.349, 6.958, 12.07], [1.309, 4.138, 12.345], [-5.17, 12.605, 12.357], [-1.319, 5.165, 12.344], [-4.142, 5.964, 12.368], [0.463, 1.368, 12.63], [-0.507, 7.94, 12.641], [-3.321, 8.79, 12.679], [-6.034, 9.791, 12.709], [-3.113, 4.377, 14.016], [-5.206, 7.64, 14.012], [0.392, 5.838, 14.06], [-0.398, 3.474, 14.073], [-7.985, 8.646, 14.036], [3.093, 4.903, 14.031], [-1.354, 9.921, 14.04], [2.345, 2.574, 14.082], [-2.388, 6.724, 14.07], [-4.165, 10.92, 14.054], [0.424, 1.385, 15.496], [-0.461, 7.915, 15.497], [-3.298, 8.823, 15.495], [-6.04, 9.739, 15.511], [2.305, 6.974, 15.553], [-4.189, 6.032, 15.928], [-1.393, 5.11, 15.962], [-2.343, 11.606, 15.9], [-5.131, 12.547, 15.944], [1.365, 4.2, 15.969], [-1.5, 9.493, 17.343], [-3.364, 3.932, 17.37], [-4.284, 10.415, 17.35], [2.208, 2.065, 17.351], [-0.56, 2.997, 17.383], [-5.043, 8.156, 17.35], [-2.254, 7.237, 17.348], [-7.826, 9.086, 17.354], [3.329, 5.376, 17.377], [0.525, 6.311, 17.384], [-4.196, 6.046, 18.758], [-1.415, 5.12, 18.775], [-2.347, 11.609, 18.743], [-5.125, 12.533, 18.767], [1.378, 4.189, 18.776], [-0.489, 7.904, 19.225], [2.305, 6.975, 19.244], [-3.269, 8.826, 19.216], [-6.051, 9.757, 19.219], [0.453, 1.406, 19.229], [-2.431, 6.707, 20.638], [0.364, 5.786, 20.637], [-5.221, 7.639, 20.617], [-7.997, 8.561, 20.636], [3.146, 4.854, 20.639], [-1.335, 10.018, 20.624], [-3.18, 4.45, 20.642], [-4.106, 10.946, 20.635], [2.393, 2.598, 20.645], [-0.398, 3.533, 20.641], [-0.485, 7.903, 22.043], [2.306, 6.971, 22.093], [-3.28, 8.826, 22.04], [-6.042, 9.753, 22.033], [0.434, 1.411, 22.04]]}, "structure_relaxed_in_r2scan": {"lattice_angstrom": [[4.639, 4.639, 0.0], [-9.278, 9.278, 0.0], [-0.343, 3.922, 38.267]], "species": ["Ir", "Ir", "Ir", "Ir", "Ir", "V", "V", "V", "V", "V", "V", "V", "V", "V", "V", "Ir", "Ir", "Ir", "Ir", "Ir", "Ir", "Ir", "Ir", "Ir", "Te", "Te", "Te", "Te", "Cd", "Cd", "Cd", "Cd", "Te", "Te", "Te", "Te", "Cd", "Cd", "Cd", "Cd", "Te", "Te", "Te", "Te", "Cd", "Cd", "Cd", "Cd", "Te", "Te", "Te", "Te", "Cd", "Cd", "Cd", "Cd", "Te", "Te", "Te", "Te", "Cd", "Cd", "Cd", "Cd", "Te", "Te", "Te", "Te", "Cd", "Cd", "Cd", "Cd", "Te", "Te", "Te", "Te", "Cd", "Cd", "Cd", "Cd", "Te", "Te", "Te", "Te", "Ir", "Ir", "Ir", "Ir", "Ir", "Ir", "Ir", "Ir", "V", "V", "V", "V", "V", "V", "V", "V", "V", "V", "Ir", "Ir", "Ir", "Ir", "Ir", "Ir", "Ir", "Ir", "Ir", "Ir", "V", "V", "V", "V", "V", "V", "V", "V", "V", "V", "Ir", "Ir", "Ir", "Ir", "Ir", "Ir", "Ir", "Ir", "Ir", "Ir", "V", "V", "V", "V", "V", "V", "V", "V", "V", "V", "Ir", "Ir", "Ir", "Ir", "Ir"], "cartesian_positions_angstrom": [[0.78, 6.755, -15.827], [-1.994, 7.675, -15.824], [-7.563, 9.55, -15.795], [-1.053, 1.2, -15.797], [-4.781, 8.624, -15.786], [-2.809, 9.788, -14.376], [-4.812, 13.04, -14.372], [1.591, 4.721, -14.362], [-6.705, 7.41, -14.352], [-1.928, 3.311, -14.379], [-3.918, 6.51, -14.323], [-0.057, 8.842, -14.346], [-1.166, 5.605, -14.314], [0.842, 2.363, -14.342], [-5.616, 10.708, -14.298], [-7.594, 9.532, -13.019], [-1.983, 7.686, -13.047], [0.79, 6.763, -13.052], [-1.084, 1.199, -13.004], [-4.782, 8.62, -12.971], [-0.279, 3.952, -12.654], [-3.718, 11.261, -12.58], [-2.94, 4.896, -12.598], [-5.691, 5.841, -12.575], [2.677, 3.167, -12.248], [-2.239, 2.734, -11.063], [-2.885, 9.127, -11.062], [-6.569, 8.067, -11.06], [-0.922, 6.15, -10.885], [0.408, 1.018, -10.622], [-4.314, 5.185, -10.183], [-4.686, 9.32, -8.6], [-0.05, 7.245, -8.379], [0.105, 2.539, -8.294], [-4.72, 11.984, -8.277], [-4.638, 6.743, -7.809], [-2.568, 11.598, -6.494], [2.277, 2.326, -6.559], [-2.27, 2.263, -6.726], [-2.094, 6.947, -6.502], [-6.959, 9.278, -4.92], [2.32, 4.639, -4.92], [-2.32, 4.639, -4.92], [-2.32, 9.278, -4.92], [0.0, 9.278, -3.28], [-4.639, 9.278, -3.28], [4.639, 4.639, -3.28], [0.0, 4.639, -3.28], [-4.639, 6.959, -1.64], [-4.639, 11.598, -1.64], [0.0, 2.32, -1.64], [0.0, 6.959, -1.64], [-2.32, 2.32, 0.0], [-2.32, 6.959, 0.0], [-2.32, 11.598, 0.0], [2.32, 2.32, 0.0], [-2.32, 4.639, 1.64], [-2.32, 9.278, 1.64], [-6.959, 9.278, 1.64], [2.32, 4.639, 1.64], [4.639, 4.639, 3.28], [0.0, 4.639, 3.28], [0.0, 9.278, 3.28], [-4.639, 9.278, 3.28], [0.0, 2.32, 4.92], [0.0, 6.959, 4.92], [-4.639, 6.959, 4.92], [-4.639, 11.598, 4.92], [-2.318, 11.593, 6.493], [2.33, 2.248, 6.614], [2.319, 6.965, 6.49], [-2.329, 7.034, 6.614], [2.335, 4.703, 8.171], [-6.936, 9.151, 8.239], [-2.353, 4.584, 8.177], [-2.36, 9.401, 8.24], [-0.008, 4.651, 9.892], [-0.059, 0.07, 10.046], [0.034, 9.215, 10.052], [-4.668, 9.265, 10.214], [2.24, 2.167, 10.794], [-2.277, 7.121, 10.802], [-2.39, 11.581, 11.961], [2.336, 6.967, 12.154], [1.298, 4.133, 12.374], [-5.216, 12.606, 12.418], [-1.312, 5.162, 12.369], [-4.102, 5.966, 12.432], [0.461, 1.352, 12.634], [-0.5, 7.948, 12.628], [-3.286, 8.79, 12.696], [-6.055, 9.788, 12.716], [-3.125, 4.393, 14.066], [-5.188, 7.655, 14.058], [0.353, 5.814, 14.12], [-0.367, 3.493, 14.13], [-7.998, 8.624, 14.04], [3.098, 4.896, 14.08], [-1.337, 9.943, 14.033], [2.326, 2.6, 14.1], [-2.361, 6.694, 14.093], [-4.176, 10.908, 14.088], [0.43, 1.376, 15.5], [-0.467, 7.922, 15.491], [-3.291, 8.811, 15.507], [-6.045, 9.75, 15.519], [2.304, 6.971, 15.498], [-4.2, 6.027, 15.906], [-1.396, 5.124, 15.969], [-2.344, 11.607, 15.882], [-5.122, 12.547, 15.922], [1.362, 4.18, 15.977], [-1.519, 9.484, 17.346], [-3.372, 3.92, 17.366], [-4.286, 10.403, 17.348], [2.212, 2.053, 17.356], [-0.57, 2.984, 17.382], [-5.036, 8.169, 17.346], [-2.254, 7.246, 17.347], [-7.804, 9.093, 17.359], [3.336, 5.383, 17.374], [0.535, 6.318, 17.378], [-4.194, 6.038, 18.751], [-1.406, 5.113, 18.781], [-2.345, 11.609, 18.749], [-5.128, 12.537, 18.765], [1.372, 4.187, 18.788], [-0.487, 7.897, 19.204], [2.301, 6.968, 19.214], [-3.27, 8.825, 19.194], [-6.054, 9.752, 19.202], [0.446, 1.404, 19.219], [-2.445, 6.699, 20.626], [0.355, 5.767, 20.64], [-5.225, 7.629, 20.611], [-8.006, 8.548, 20.634], [3.134, 4.839, 20.638], [-1.32, 10.029, 20.618], [-3.166, 4.453, 20.623], [-4.1, 10.953, 20.621], [2.4, 2.603, 20.644], [-0.394, 3.536, 20.642], [-0.482, 7.9, 22.05], [2.299, 6.966, 22.09], [-3.274, 8.823, 22.035], [-6.039, 9.752, 22.044], [0.428, 1.401, 22.073]]}}, {"contact_face": "(100)", "contact_strains_percent": [-2.4, -6.6], "area_angstrom2": 86.1, "formula": "Cd27Ir40Te34V50", "electron_barrier_eV": 0.43, "hole_barrier_eV": 0.81, "interface_energy_J_per_m2": 1.33, "rough_electron_barriers_at_the_semiconductors_upper_and_lower_faces_from_the_field_in_its_middle_eV": [0.69, 0.18], "k_mesh": [4, 2, 1], "largest_force_eV_per_angstrom": 0.103, "relaxation_settled": true, "thickest_mixed_layer_angstrom": 0.0, "contact_atoms": 90, "contact_atoms_over_3.6_angstrom_from_the_semiconductors": 61, "structure_from_the_learned_potential": {"lattice_angstrom": [[4.639, 4.639, 0.0], [-9.278, 9.278, 0.0], [-3.72, -1.858, 39.303]], "species": ["V", "V", "V", "V", "V", "Ir", "Ir", "Ir", "Ir", "Ir", "Ir", "Ir", "Ir", "Ir", "Ir", "V", "V", "V", "V", "V", "V", "V", "V", "V", "V", "Te", "Te", "Te", "Te", "Te", "Cd", "Cd", "Cd", "Cd", "Te", "Te", "Te", "Te", "Cd", "Cd", "Cd", "Cd", "Te", "Te", "Te", "Te", "Cd", "Cd", "Cd", "Cd", "Te", "Te", "Te", "Te", "Cd", "Cd", "Cd", "Cd", "Te", "Te", "Te", "Te", "Cd", "Cd", "Cd", "Cd", "Te", "Te", "Te", "Te", "Cd", "Cd", "Cd", "Cd", "Te", "Te", "Te", "Te", "Cd", "Cd", "Cd", "Te", "Te", "Te", "Te", "Te", "V", "V", "V", "V", "V", "V", "V", "V", "V", "V", "Ir", "Ir", "Ir", "Ir", "Ir", "Ir", "Ir", "Ir", "Ir", "Ir", "V", "V", "V", "V", "V", "V", "V", "V", "V", "V", "Ir", "Ir", "Ir", "Ir", "Ir", "Ir", "Ir", "Ir", "Ir", "Ir", "V", "V", "V", "V", "V", "V", "V", "V", "V", "V", "Ir", "Ir", "Ir", "Ir", "Ir", "Ir", "Ir", "Ir", "Ir", "Ir", "V", "V", "V", "V", "V"], "cartesian_positions_angstrom": [[2.833, 6.448, -16.273], [-2.629, 11.937, -16.267], [-0.796, 10.062, -16.248], [-4.519, 13.854, -16.278], [1.004, 8.247, -16.251], [-1.275, 4.085, -15.139], [2.53, 4.176, -14.911], [-6.823, 9.653, -15.192], [-3.039, 9.752, -14.82], [-3.128, 5.949, -15.108], [0.569, 2.215, -15.086], [-4.859, 11.622, -14.806], [-4.992, 7.791, -15.017], [0.695, 6.063, -14.632], [-1.157, 7.899, -14.605], [3.057, 6.467, -13.686], [-0.726, 10.229, -13.673], [-4.39, 13.907, -13.699], [-2.58, 12.164, -13.645], [-3.403, 3.779, -13.589], [-6.898, 11.393, -13.326], [0.504, 3.959, -13.236], [-3.297, 7.764, -13.16], [-1.517, 5.635, -13.174], [-5.097, 9.56, -13.184], [-3.697, 5.669, -11.525], [2.871, 4.284, -11.686], [-2.673, 10.196, -11.67], [-7.319, 9.439, -11.517], [-1.331, 3.369, -11.459], [0.566, 6.43, -11.46], [-4.745, 8.372, -10.526], [-4.769, 13.923, -9.142], [-4.581, 4.78, -8.841], [0.08, 6.757, -8.419], [-4.709, 11.318, -8.312], [0.06, 2.552, -8.192], [-4.706, 7.333, -7.933], [-2.612, 11.618, -6.49], [2.335, 2.304, -6.555], [-2.22, 2.293, -6.571], [-2.144, 6.954, -6.536], [-6.959, 9.278, -4.92], [2.32, 4.639, -4.92], [-2.32, 4.639, -4.92], [-2.32, 9.278, -4.92], [0.0, 9.278, -3.28], [-4.639, 9.278, -3.28], [4.639, 4.639, -3.28], [0.0, 4.639, -3.28], [-4.639, 6.959, -1.64], [-4.639, 11.598, -1.64], [0.0, 2.32, -1.64], [0.0, 6.959, -1.64], [-2.32, 2.32, 0.0], [-2.32, 6.959, 0.0], [-2.32, 11.598, 0.0], [2.32, 2.32, 0.0], [-2.32, 4.639, 1.64], [-2.32, 9.278, 1.64], [-6.959, 9.278, 1.64], [2.32, 4.639, 1.64], [4.639, 4.639, 3.28], [0.0, 4.639, 3.28], [0.0, 9.278, 3.28], [-4.639, 9.278, 3.28], [0.0, 2.32, 4.92], [0.0, 6.959, 4.92], [-4.639, 6.959, 4.92], [-4.639, 11.598, 4.92], [-2.295, 11.5, 6.589], [2.328, 2.403, 6.556], [2.308, 7.077, 6.539], [-2.304, 6.892, 6.56], [1.863, 4.725, 8.106], [-2.004, 4.65, 8.266], [-2.554, 9.196, 8.206], [-6.778, 9.259, 8.378], [4.464, 4.697, 8.697], [0.037, 9.272, 9.013], [-6.288, 8.822, 11.306], [-3.344, 10.814, 11.379], [0.1, 7.243, 11.456], [-4.161, 6.495, 11.61], [-0.636, 2.947, 11.674], [3.501, 3.885, 11.513], [-5.563, 10.902, 13.109], [-3.854, 8.921, 13.155], [-0.226, 5.206, 13.222], [1.603, 3.303, 13.263], [-1.937, 6.987, 13.221], [-8.354, 8.148, 13.506], [-2.741, 2.701, 13.606], [-4.498, 4.438, 13.584], [-6.382, 6.33, 13.585], [-0.84, 0.86, 13.658], [-5.971, 8.683, 14.527], [-7.808, 10.516, 14.629], [-2.244, 4.966, 14.764], [-2.103, 8.813, 14.988], [1.596, 5.104, 15.013], [-4.074, 6.847, 14.75], [-0.37, 3.148, 14.918], [-5.833, 12.506, 15.114], [-3.974, 10.658, 15.068], [-0.269, 6.943, 15.169], [-8.115, 8.346, 16.212], [-4.492, 4.675, 16.222], [-0.686, 0.862, 16.231], [-2.604, 2.751, 16.243], [-6.31, 6.546, 16.199], [-2.453, 6.74, 16.776], [-4.315, 8.536, 16.697], [-6.094, 10.32, 16.703], [1.382, 2.887, 16.772], [-0.527, 4.854, 16.829], [-0.066, 7.164, 17.904], [-1.931, 9.015, 17.833], [-3.782, 10.855, 17.849], [-5.63, 12.701, 17.88], [1.789, 5.28, 17.853], [-2.724, 4.501, 18.19], [-4.594, 6.345, 18.243], [-6.442, 8.195, 18.236], [-8.288, 10.051, 18.248], [-0.876, 2.624, 18.222], [-2.256, 6.843, 19.377], [-4.089, 8.69, 19.378], [-5.947, 10.526, 19.382], [1.453, 3.114, 19.397], [-0.403, 4.978, 19.391], [-4.887, 4.224, 19.888], [-6.75, 6.059, 19.886], [-8.578, 7.904, 19.885], [-1.149, 0.489, 19.87], [-3.002, 2.352, 19.864], [-2.537, 4.692, 21.005], [-4.388, 6.544, 21.03], [-6.233, 8.397, 21.022], [-8.104, 10.24, 21.067], [-0.671, 2.84, 21.03], [-0.556, 6.679, 21.389], [-2.404, 8.524, 21.409], [-4.259, 10.366, 21.433], [-6.123, 12.221, 21.368], [1.303, 4.827, 21.402], [-4.715, 4.403, 22.567], [-6.516, 6.19, 22.55], [-8.396, 8.012, 22.474], [-1.03, 0.632, 22.448], [-2.92, 2.581, 22.506]]}, "structure_relaxed_in_r2scan": {"lattice_angstrom": [[4.639, 4.639, 0.0], [-9.278, 9.278, 0.0], [-3.573, -1.67, 39.197]], "species": ["V", "V", "V", "V", "V", "Ir", "Ir", "Ir", "Ir", "Ir", "Ir", "Ir", "Ir", "Ir", "Ir", "V", "V", "V", "V", "V", "V", "V", "V", "V", "V", "Te", "Te", "Te", "Te", "Te", "Cd", "Cd", "Cd", "Cd", "Te", "Te", "Te", "Te", "Cd", "Cd", "Cd", "Cd", "Te", "Te", "Te", "Te", "Cd", "Cd", "Cd", "Cd", "Te", "Te", "Te", "Te", "Cd", "Cd", "Cd", "Cd", "Te", "Te", "Te", "Te", "Cd", "Cd", "Cd", "Cd", "Te", "Te", "Te", "Te", "Cd", "Cd", "Cd", "Cd", "Te", "Te", "Te", "Te", "Cd", "Cd", "Cd", "Te", "Te", "Te", "Te", "Te", "V", "V", "V", "V", "V", "V", "V", "V", "V", "V", "Ir", "Ir", "Ir", "Ir", "Ir", "Ir", "Ir", "Ir", "Ir", "Ir", "V", "V", "V", "V", "V", "V", "V", "V", "V", "V", "Ir", "Ir", "Ir", "Ir", "Ir", "Ir", "Ir", "Ir", "Ir", "Ir", "V", "V", "V", "V", "V", "V", "V", "V", "V", "V", "Ir", "Ir", "Ir", "Ir", "Ir", "Ir", "Ir", "Ir", "Ir", "Ir", "V", "V", "V", "V", "V"], "cartesian_positions_angstrom": [[2.876, 6.402, -16.378], [-2.613, 11.888, -16.169], [-0.778, 9.961, -16.202], [-4.476, 13.851, -16.239], [1.04, 8.17, -16.155], [-1.258, 4.004, -15.164], [2.547, 4.099, -15.147], [-6.78, 9.588, -15.16], [-3.03, 9.644, -14.816], [-3.142, 5.846, -15.014], [0.597, 2.173, -15.16], [-4.855, 11.544, -14.969], [-4.97, 7.706, -14.892], [0.697, 5.934, -14.807], [-1.17, 7.761, -14.612], [3.055, 6.321, -13.815], [-0.744, 10.047, -13.687], [-4.404, 13.783, -13.774], [-2.605, 12.038, -13.694], [-3.408, 3.585, -13.632], [-6.899, 11.442, -13.449], [0.659, 3.996, -13.249], [-3.23, 7.758, -13.101], [-1.39, 5.542, -13.29], [-5.012, 9.598, -13.209], [-3.629, 5.542, -11.614], [2.965, 4.279, -11.741], [-2.601, 10.175, -11.639], [-7.341, 9.449, -11.639], [-1.346, 3.217, -11.634], [0.42, 6.339, -11.318], [-4.804, 8.25, -10.661], [-4.69, 13.92, -9.191], [-4.602, 4.777, -8.957], [0.06, 6.778, -8.351], [-4.708, 11.326, -8.314], [0.061, 2.557, -8.225], [-4.739, 7.318, -7.992], [-2.614, 11.615, -6.506], [2.328, 2.308, -6.578], [-2.185, 2.295, -6.575], [-2.223, 6.961, -6.55], [-6.959, 9.278, -4.92], [2.32, 4.639, -4.92], [-2.32, 4.639, -4.92], [-2.32, 9.278, -4.92], [0.0, 9.278, -3.28], [-4.639, 9.278, -3.28], [4.639, 4.639, -3.28], [0.0, 4.639, -3.28], [-4.639, 6.959, -1.64], [-4.639, 11.598, -1.64], [0.0, 2.32, -1.64], [0.0, 6.959, -1.64], [-2.32, 2.32, 0.0], [-2.32, 6.959, 0.0], [-2.32, 11.598, 0.0], [2.32, 2.32, 0.0], [-2.32, 4.639, 1.64], [-2.32, 9.278, 1.64], [-6.959, 9.278, 1.64], [2.32, 4.639, 1.64], [4.639, 4.639, 3.28], [0.0, 4.639, 3.28], [0.0, 9.278, 3.28], [-4.639, 9.278, 3.28], [0.0, 2.32, 4.92], [0.0, 6.959, 4.92], [-4.639, 6.959, 4.92], [-4.639, 11.598, 4.92], [-2.3, 11.452, 6.604], [2.324, 2.466, 6.556], [2.315, 7.052, 6.556], [-2.315, 6.872, 6.576], [1.837, 4.735, 8.129], [-2.05, 4.636, 8.283], [-2.576, 9.169, 8.242], [-6.874, 9.279, 8.309], [4.399, 4.734, 8.938], [0.009, 9.058, 9.059], [-6.168, 9.012, 11.122], [-3.28, 10.966, 11.444], [0.202, 7.202, 11.58], [-4.114, 6.461, 11.716], [-0.635, 2.82, 11.686], [3.512, 3.899, 11.673], [-5.562, 10.847, 13.206], [-3.953, 8.951, 13.034], [-0.198, 5.025, 13.296], [1.51, 3.291, 13.367], [-1.854, 6.964, 13.3], [-8.275, 8.2, 13.581], [-2.626, 2.67, 13.701], [-4.409, 4.421, 13.666], [-6.355, 6.397, 13.615], [-0.75, 0.887, 13.782], [-5.913, 8.702, 14.552], [-7.739, 10.546, 14.759], [-2.189, 4.955, 14.903], [-2.079, 8.813, 14.881], [1.614, 5.059, 15.125], [-4.024, 6.858, 14.665], [-0.333, 3.114, 15.134], [-5.785, 12.487, 15.128], [-3.92, 10.635, 15.006], [-0.26, 6.919, 15.15], [-8.07, 8.291, 16.135], [-4.489, 4.685, 16.143], [-0.716, 0.809, 16.297], [-2.628, 2.696, 16.202], [-6.24, 6.581, 16.15], [-2.428, 6.819, 16.718], [-4.246, 8.511, 16.632], [-5.957, 10.3, 16.707], [1.514, 2.926, 16.844], [-0.419, 4.967, 16.899], [0.003, 7.224, 17.968], [-1.872, 9.055, 17.747], [-3.707, 10.869, 17.799], [-5.543, 12.71, 17.972], [1.865, 5.31, 18.011], [-2.674, 4.545, 18.067], [-4.529, 6.384, 18.202], [-6.366, 8.21, 18.195], [-8.211, 10.042, 18.153], [-0.82, 2.644, 18.105], [-2.267, 6.954, 19.292], [-3.988, 8.739, 19.332], [-5.796, 10.451, 19.377], [1.486, 3.019, 19.354], [-0.437, 4.956, 19.342], [-4.871, 4.378, 19.792], [-6.694, 6.087, 19.863], [-8.402, 7.884, 19.848], [-0.929, 0.594, 19.795], [-2.849, 2.541, 19.788], [-2.437, 4.8, 20.963], [-4.293, 6.606, 21.024], [-6.14, 8.437, 21.029], [-7.988, 10.281, 21.083], [-0.544, 2.914, 21.02], [-0.458, 6.757, 21.18], [-2.308, 8.567, 21.371], [-4.166, 10.386, 21.407], [-6.025, 12.241, 21.201], [1.412, 4.886, 21.136], [-4.661, 4.495, 22.472], [-6.399, 6.232, 22.512], [-8.268, 7.989, 22.415], [-0.956, 0.594, 22.271], [-2.854, 2.616, 22.301]]}}, {"contact_face": "(111)", "contact_strains_percent": [-0.9, -5.4], "area_angstrom2": 86.1, "formula": "Cd28Ir39Te35V40", "electron_barrier_eV": 0.43, "hole_barrier_eV": 0.81, "interface_energy_J_per_m2": 1.77, "rough_electron_barriers_at_the_semiconductors_upper_and_lower_faces_from_the_field_in_its_middle_eV": [0.59, 0.27], "k_mesh": [4, 4, 1], "largest_force_eV_per_angstrom": 0.058, "relaxation_settled": true, "thickest_mixed_layer_angstrom": 0.0, "contact_atoms": 79, "contact_atoms_over_3.6_angstrom_from_the_semiconductors": 48, "structure_from_the_learned_potential": {"lattice_angstrom": [[-9.278, 0.0, 0.0], [-4.639, -9.278, 0.0], [1.545, -3.664, 37.95]], "species": ["V", "V", "V", "V", "Ir", "Ir", "Ir", "Ir", "V", "Ir", "V", "Ir", "Ir", "Ir", "V", "V", "V", "Ir", "Ir", "V", "V", "Ir", "V", "Te", "Te", "Te", "Te", "Te", "Te", "Cd", "Cd", "Cd", "Cd", "Te", "Te", "Te", "Te", "Cd", "Cd", "Cd", "Cd", "Te", "Te", "Te", "Te", "Cd", "Cd", "Cd", "Cd", "Te", "Te", "Te", "Te", "Cd", "Cd", "Cd", "Cd", "Te", "Te", "Te", "Te", "Cd", "Cd", "Cd", "Cd", "Te", "Te", "Te", "Te", "Cd", "Cd", "Cd", "Cd", "Te", "Te", "Te", "Te", "Cd", "Cd", "Te", "Cd", "Cd", "Te", "Te", "Te", "Te", "V", "V", "Ir", "Ir", "V", "Ir", "V", "Ir", "V", "V", "Ir", "Ir", "Ir", "Ir", "V", "V", "Ir", "Ir", "Ir", "Ir", "V", "V", "V", "V", "Ir", "Ir", "Ir", "Ir", "V", "V", "V", "V", "V", "V", "V", "V", "Ir", "Ir", "Ir", "Ir", "Ir", "Ir", "Ir", "Ir", "V", "V", "V", "V", "V", "V", "V", "V", "Ir", "Ir", "Ir", "Ir"], "cartesian_positions_angstrom": [[-10.027, -7.096, -16.067], [-7.672, -2.481, -16.093], [-6.466, -8.976, -15.89], [-4.079, -4.423, -15.85], [-3.143, -1.995, -15.858], [-5.525, -6.568, -15.734], [-6.441, -0.14, -15.712], [-8.708, -4.778, -15.656], [-10.267, -3.003, -14.962], [-8.991, -0.735, -14.833], [-12.659, -7.582, -14.928], [-5.571, -2.443, -14.645], [-11.209, -5.348, -14.61], [-7.942, -7.026, -14.462], [-6.455, -4.633, -14.398], [-4.093, -0.133, -14.301], [-3.44, -3.305, -13.655], [-10.4, -7.712, -13.54], [-1.959, -1.157, -13.531], [-5.915, -7.947, -13.489], [-7.047, -0.76, -13.36], [-4.242, -5.814, -13.349], [-9.239, -5.216, -13.118], [-9.013, -2.522, -12.509], [-5.115, -1.856, -12.045], [-12.595, -8.01, -11.929], [-6.558, -5.501, -11.843], [-2.647, -4.612, -11.491], [-2.231, -0.006, -11.168], [-9.115, -7.537, -11.169], [-9.225, -4.542, -10.082], [-4.751, -4.496, -9.485], [-0.076, 0.003, -9.383], [-9.302, -6.877, -8.367], [-9.189, -2.451, -8.137], [-4.629, -2.024, -8.275], [-4.662, -6.878, -7.997], [-6.788, -2.334, -6.531], [-2.394, -2.342, -6.585], [-7.102, -6.962, -6.533], [-11.495, -6.958, -6.532], [-6.959, 0.0, -4.92], [-2.32, 0.0, -4.92], [-6.959, -4.639, -4.92], [-11.598, -4.639, -4.92], [-4.639, -4.639, -3.28], [-9.278, -4.639, -3.28], [0.0, 0.0, -3.28], [-4.639, 0.0, -3.28], [-4.639, -2.32, -1.64], [-9.278, -2.32, -1.64], [-4.639, -6.959, -1.64], [-9.278, -6.959, -1.64], [-11.598, -6.959, 0.0], [-6.959, -6.959, 0.0], [-6.959, -2.32, 0.0], [-2.32, -2.32, 0.0], [-11.598, -4.639, 1.64], [-6.959, -4.639, 1.64], [-6.959, 0.0, 1.64], [-2.32, 0.0, 1.64], [-9.278, -9.278, 3.28], [-4.639, -9.278, 3.28], [-4.639, -4.639, 3.28], [-9.278, -4.639, 3.28], [-9.278, -6.959, 4.92], [-4.639, -6.959, 4.92], [-4.639, -2.32, 4.92], [-9.278, -2.32, 4.92], [-2.35, -2.246, 6.564], [-6.949, -2.351, 6.55], [-11.621, -7.142, 6.554], [-6.959, -6.842, 6.577], [-6.435, -0.081, 8.164], [-2.714, -4.68, 8.096], [-6.784, -4.595, 8.267], [-6.856, -9.214, 8.263], [-9.389, -4.492, 8.997], [-8.915, -0.387, 9.239], [-9.707, -6.98, 10.834], [-7.466, -8.838, 11.04], [-2.926, -4.669, 10.935], [-9.692, -2.439, 11.188], [-4.789, -1.8, 11.61], [-12.901, -7.921, 11.685], [-6.539, -5.705, 11.929], [-10.36, -8.639, 12.864], [-8.193, -3.796, 12.951], [-5.849, -8.094, 13.168], [-3.43, -3.438, 13.292], [-2.003, -1.25, 13.368], [-9.055, -6.106, 13.292], [-4.241, -5.819, 13.422], [-6.773, -1.614, 13.401], [-13.038, -9.119, 14.196], [-10.715, -4.499, 14.28], [-11.48, -6.849, 14.318], [-8.268, -8.659, 14.175], [-9.232, -2.147, 14.424], [-5.938, -4.085, 14.226], [-4.623, -1.794, 14.788], [-6.927, -6.47, 14.796], [-8.332, -4.483, 15.444], [-10.652, -9.102, 15.457], [-4.607, -7.19, 15.622], [-2.31, -2.513, 15.681], [-1.399, -0.092, 15.654], [-3.698, -4.74, 15.704], [-9.326, -6.868, 15.85], [-6.992, -2.249, 15.883], [-8.217, -0.095, 17.064], [-10.527, -4.715, 17.062], [-6.92, -7.15, 17.175], [-4.614, -2.49, 17.208], [-9.273, -2.372, 16.936], [-11.579, -6.997, 16.882], [-3.581, -0.093, 16.735], [-5.9, -4.707, 16.752], [-5.734, -0.236, 17.945], [-8.043, -4.88, 17.97], [-4.522, -7.19, 18.145], [-2.234, -2.542, 18.208], [-7.088, -2.468, 18.376], [-9.389, -7.134, 18.354], [-1.399, -0.197, 18.315], [-3.705, -4.826, 18.306], [-11.818, -8.03, 19.413], [-9.511, -3.383, 19.426], [-6.108, -5.689, 19.396], [-3.819, -1.0, 19.43], [-8.679, -0.998, 19.62], [-10.973, -5.643, 19.561], [-7.461, -7.943, 19.763], [-5.133, -3.303, 19.752], [-9.629, -8.068, 20.902], [-7.289, -3.427, 20.818], [-3.863, -5.908, 20.756], [-1.563, -1.26, 20.845], [-6.28, -1.034, 20.667], [-8.566, -5.679, 20.625], [-5.013, -8.154, 20.624], [-2.684, -3.512, 20.669]]}, "structure_relaxed_in_r2scan": {"lattice_angstrom": [[-9.278, 0.0, 0.0], [-4.639, -9.278, 0.0], [1.568, -3.539, 38.024]], "species": ["V", "V", "V", "V", "Ir", "Ir", "Ir", "Ir", "V", "Ir", "V", "Ir", "Ir", "Ir", "V", "V", "V", "Ir", "Ir", "V", "V", "Ir", "V", "Te", "Te", "Te", "Te", "Te", "Te", "Cd", "Cd", "Cd", "Cd", "Te", "Te", "Te", "Te", "Cd", "Cd", "Cd", "Cd", "Te", "Te", "Te", "Te", "Cd", "Cd", "Cd", "Cd", "Te", "Te", "Te", "Te", "Cd", "Cd", "Cd", "Cd", "Te", "Te", "Te", "Te", "Cd", "Cd", "Cd", "Cd", "Te", "Te", "Te", "Te", "Cd", "Cd", "Cd", "Cd", "Te", "Te", "Te", "Te", "Cd", "Cd", "Te", "Cd", "Cd", "Te", "Te", "Te", "Te", "V", "V", "Ir", "Ir", "V", "Ir", "V", "Ir", "V", "V", "Ir", "Ir", "Ir", "Ir", "V", "V", "Ir", "Ir", "Ir", "Ir", "V", "V", "V", "V", "Ir", "Ir", "Ir", "Ir", "V", "V", "V", "V", "V", "V", "V", "V", "Ir", "Ir", "Ir", "Ir", "Ir", "Ir", "Ir", "Ir", "V", "V", "V", "V", "V", "V", "V", "V", "Ir", "Ir", "Ir", "Ir"], "cartesian_positions_angstrom": [[-10.221, -7.022, -16.13], [-7.796, -2.518, -16.124], [-6.472, -9.065, -16.016], [-4.136, -4.579, -15.97], [-3.21, -2.125, -15.913], [-5.589, -6.656, -15.855], [-6.531, -0.165, -15.754], [-8.743, -4.831, -15.589], [-10.283, -3.016, -14.918], [-9.116, -0.728, -14.78], [-12.606, -7.513, -14.998], [-5.637, -2.501, -14.668], [-11.182, -5.376, -14.439], [-7.903, -7.107, -14.489], [-6.458, -4.694, -14.433], [-4.157, -0.073, -14.631], [-3.531, -3.493, -13.825], [-10.348, -7.794, -13.569], [-2.208, -1.144, -13.522], [-5.894, -7.91, -13.531], [-7.134, -0.831, -13.444], [-4.281, -5.946, -13.331], [-9.111, -5.223, -13.116], [-9.098, -2.513, -12.483], [-4.748, -1.663, -12.267], [-12.431, -8.077, -11.859], [-6.562, -5.405, -11.825], [-2.66, -4.63, -11.578], [-2.063, 0.226, -11.217], [-9.152, -7.513, -11.162], [-9.248, -4.578, -10.08], [-4.749, -4.491, -9.539], [0.075, -0.006, -9.396], [-9.315, -6.91, -8.323], [-9.196, -2.457, -8.143], [-4.636, -2.018, -8.313], [-4.659, -6.866, -8.016], [-6.779, -2.338, -6.547], [-2.42, -2.338, -6.603], [-7.093, -6.962, -6.542], [-11.52, -6.951, -6.528], [-6.959, 0.0, -4.92], [-2.32, 0.0, -4.92], [-6.959, -4.639, -4.92], [-11.598, -4.639, -4.92], [-4.639, -4.639, -3.28], [-9.278, -4.639, -3.28], [0.0, 0.0, -3.28], [-4.639, 0.0, -3.28], [-4.639, -2.32, -1.64], [-9.278, -2.32, -1.64], [-4.639, -6.959, -1.64], [-9.278, -6.959, -1.64], [-11.598, -6.959, 0.0], [-6.959, -6.959, 0.0], [-6.959, -2.32, 0.0], [-2.32, -2.32, 0.0], [-11.598, -4.639, 1.64], [-6.959, -4.639, 1.64], [-6.959, 0.0, 1.64], [-2.32, 0.0, 1.64], [-9.278, -9.278, 3.28], [-4.639, -9.278, 3.28], [-4.639, -4.639, 3.28], [-9.278, -4.639, 3.28], [-9.278, -6.959, 4.92], [-4.639, -6.959, 4.92], [-4.639, -2.32, 4.92], [-9.278, -2.32, 4.92], [-2.348, -2.272, 6.582], [-6.954, -2.326, 6.559], [-11.616, -7.095, 6.568], [-6.963, -6.816, 6.57], [-6.388, -0.049, 8.153], [-2.692, -4.672, 8.16], [-6.718, -4.581, 8.249], [-6.822, -9.193, 8.237], [-9.33, -4.472, 8.976], [-8.87, -0.295, 9.206], [-9.704, -7.012, 10.846], [-7.388, -8.838, 11.04], [-2.806, -4.83, 11.065], [-9.61, -2.39, 11.094], [-4.744, -1.792, 11.69], [-12.912, -7.958, 11.827], [-6.583, -5.744, 12.013], [-10.328, -8.628, 12.899], [-8.252, -3.78, 12.931], [-5.862, -8.198, 13.278], [-3.442, -3.496, 13.332], [-2.035, -1.349, 13.31], [-9.067, -6.16, 13.327], [-4.29, -5.807, 13.504], [-6.829, -1.603, 13.373], [-13.077, -9.218, 14.348], [-10.747, -4.575, 14.322], [-11.521, -6.9, 14.339], [-8.281, -8.737, 14.224], [-9.302, -2.205, 14.414], [-6.012, -4.084, 14.202], [-4.693, -1.88, 14.787], [-6.95, -6.518, 14.813], [-8.359, -4.531, 15.468], [-10.694, -9.158, 15.476], [-4.632, -7.214, 15.684], [-2.34, -2.518, 15.706], [-1.448, -0.12, 15.809], [-3.764, -4.765, 15.743], [-9.393, -6.918, 15.9], [-7.025, -2.324, 15.888], [-8.271, -0.13, 17.076], [-10.58, -4.738, 17.066], [-6.979, -7.19, 17.199], [-4.67, -2.547, 17.203], [-9.302, -2.398, 16.927], [-11.617, -7.01, 16.917], [-3.625, -0.129, 16.768], [-5.94, -4.754, 16.785], [-5.787, -0.264, 17.939], [-8.111, -4.909, 17.981], [-4.583, -7.188, 18.182], [-2.275, -2.536, 18.203], [-7.151, -2.473, 18.381], [-9.44, -7.129, 18.414], [-1.453, -0.182, 18.404], [-3.748, -4.844, 18.372], [-11.872, -8.026, 19.39], [-9.563, -3.391, 19.415], [-6.16, -5.701, 19.42], [-3.854, -1.029, 19.408], [-8.746, -0.999, 19.636], [-11.017, -5.649, 19.62], [-7.536, -7.962, 19.88], [-5.202, -3.298, 19.786], [-9.649, -8.062, 21.023], [-7.364, -3.373, 20.876], [-3.943, -5.86, 20.821], [-1.665, -1.22, 20.916], [-6.325, -0.998, 20.615], [-8.606, -5.634, 20.679], [-5.068, -8.1, 20.684], [-2.732, -3.463, 20.722]]}}], "notes_on_the_results": {"notes": ["in cells 1, 2 and 3 the two interfaces together are rich in the semiconductor's anions, as the search could choose among a face's endings and add atoms; a real contact with fewer to draw on could have another barrier", "the chemical potentials given are in the middle of the range that the two crystals allow; the search could add or remove atoms at those, as if from a reservoir, and the interface energy includes what that gained; had the two crystals been their only source, with pure elements left over, the same cells would give about 2.2 J/m², or less if those elements reacted in turn", "the calculated gap is 0.2 to 0.4 eV narrower than the measured one"]}, "run_times": ["structure search with the learned potential PET-MAD, 3 runs (142 to 151 atoms): 867 to 1,234 s each on 16 vCPUs (AMD EPYC).", "r²SCAN relaxation in our DFT code, 3 runs (142 to 151 atoms): 276 to 812 s each on 16 vCPUs (AMD EPYC).", "r²SCAN single point in our DFT code (147 atoms): 1,537 s on 16 vCPUs (AMD EPYC).", "r²SCAN single point in our DFT code (151 atoms): 241 s on 16 vCPUs (AMD EPYC).", "r²SCAN single point in our DFT code (142 atoms): 203 s on 60 vCPUs (AMD EPYC)."]}